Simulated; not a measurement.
{"molecule": "WCl3", "what": "The cross section and rate for the ionisation of tungsten trichloride by electrons, with its polarisability, in the gas", "formula": "Cl3W", "about": "Each species is calculated as one molecule in vacuum, in its lowest form found. Molecules are chosen to fill series, and some have never been made.", "series": ["The ions of MCl3, in the gas", "The ions of WCl2X, in the gas", "The ions of WX3, in the gas", "The ions of WHₙCl3, in the gas", "The ions of WH₃₋ₙClₙ, in the gas", "The ions of WFₙCl3, in the gas", "The ions of WF₃₋ₙClₙ, in the gas", "The ions of WClₙ, in the gas", "The ions of WCl3Brₙ, in the gas", "The ions of WCl₃₋ₙBrₙ, in the gas", "The ions of WCl₃₋ₙ(NH2)ₙ, in the gas", "The ions of WCl₃₋ₙ(OH)ₙ, in the gas"], "method": {"structure": "The lowest form found of the neutral, a quartet, from starts that the learned potential OrbMol-v2 proposed. It was relaxed in ωB97X-D3(BJ), in PySCF.", "cross_section": "The binary-encounter-Bethe (BEB) model of Kim and Rudd (Phys. Rev. A 50, 3954), a formula with no fitted constant, on the binding and kinetic energies of Hartree–Fock orbitals from PySCF 2.15.1. Those are in def2-TZVP. The level with the largest share (92%) of the orbital that ωB97X-D3(BJ)'s ion lacks is moved to ωB97M-V's vertical ionisation energy, as is any that lies above that, and the others keep Hartree–Fock's energies, which are often too deep. The rates depend strongly on those levels, so they're rougher than the peak. It's the total over all the ions that a collision gives, but leaves out excitation followed by autoionisation. Orbitals of like energies are listed together. Atoms beyond Ne have that basis uncontracted, and SBKJC core potentials, after Huo and Kim (Chem. Phys. Lett. 319, 576). Ionisation from those cores is left out.", "on_G₀W₀'s_levels": "The same sum, on ωB97X-D3(BJ)'s orbitals in that basis, with their binding energies from PySCF's G₀W₀ (density-fitted, by analytic continuation), and with no level moved. Each estimates a band of the photoelectron spectrum, without spin–orbit coupling, though beyond about 20 eV a real band often breaks up into satellites. Levels that DFT puts deeper than 40 eV only keep DFT's energies, and are marked so. A level's make-up is Löwdin's, in the free atoms' orbitals. Each spin has levels of its own, which only roughly stand for the ion's multiplets.", "dipole_and_polarisability": "ωB97M-V without its VV10 term, in PySCF, with all electrons in x2c-TZVPPall and diffuse functions. The polarisability is the electronic part alone, from the dipole in small static fields."}, "checks_against_measurements": ["On 1 measured peak cross section of a transition metal's compound, BEB on Hartree–Fock's levels is off by 0.30 Å² (2.0%), but that is too few to judge. BEB on G₀W₀'s levels is off by 9.7%.", "The rates, and the cross sections away from the peak, aren't checked.", "On 23 measured first photoelectron bands of transition metals' compounds (mostly closed shells), G₀W₀ is off by a mean of 0.25 eV (2.6%) and at most 0.7 eV, which passes the limit of 5% that was set beforehand. Their deeper levels aren't checked.", "On 16 measured polarisabilities (of hydrides, halides, three metallocenes and OsO4), ωB97M-V is off by a mean of 0.31 Å³ (3.6%), which passes the limit of 6% that was set beforehand, as do its trends. It had no case like this one, so this counts as unchecked."], "vertical_ionisation_energy_eV": {"ωB97M-V": 8.54, "PBE0-D3(BJ)": 8.47, "r²SCAN-D4": 8.28, "B2GP-PLYP-D3(BJ)": 8.34, "CCSD(T)": 8.43}, "Hartree–Fock_orbitals_[binding_eV,kinetic_eV,electrons]": [[10.5, 42.4, 2, "moved to the ionisation energy"], [11.4, 37.1, 1], [12.8, 23.5, 2], [13.3, 22.5, 3], [13.6, 22.8, 5], [14.9, 26.8, 4], [14.9, 29.1, 2], [15.6, 24.6, 2], [29.8, 15.7, 6], [51.6, 51.5, 1], [53.9, 49.9, 2], [57.8, 49.2, 3], [94.1, 37.0, 1], [97.2, 36.2, 1]], "BEB_cross_section_Å²": {"10 eV": 0.237, "12 eV": 0.585, "15 eV": 1.8, "20 eV": 5.3, "30 eV": 9.68, "50 eV": 13.1, "70 eV": 13.7, "100 eV": 13.2, "200 eV": 10.3, "500 eV": 5.99, "1000 eV": 3.61}, "its_peak": {"eV": 71, "Å²": 13.7}, "BEB_rate_coefficient_for_Maxwellian_electrons_m³_per_s": {"kT = 2 eV": {"value": 3.8e-16, "with_the_methods'_highest_and_lowest_ionisation_energies": [3.8e-16, 4.3e-16]}, "kT = 3 eV": {"value": 2.9e-15, "with_the_methods'_highest_and_lowest_ionisation_energies": [2.9e-15, 3.1e-15]}, "kT = 5 eV": {"value": 1.9e-14, "with_the_methods'_highest_and_lowest_ionisation_energies": [1.9e-14, 1.9e-14]}, "kT = 10 eV": {"value": 9.7e-14, "with_the_methods'_highest_and_lowest_ionisation_energies": [9.7e-14, 9.9e-14]}}, "on_G₀W₀'s_levels": {"G₀W₀_levels_[binding_eV,kinetic_eV,electrons,make-up]": [[8.6, 44.2, 2, "66% W 5d, 32% Cl 3p"], [9.6, 36.3, 1, "75% W 5d, 23% W 6s"], [12.1, 24.0, 2, "100% Cl 3p"], [12.5, 22.8, 3, "92% Cl 3p"], [12.7, 23.2, 5, "97% Cl 3p"], [13.2, 26.1, 2, "68% Cl 3p, 32% W 5d"], [13.9, 27.4, 4, "73% Cl 3p, 23% W 5d"], [14.5, 24.6, 2, "78% Cl 3p"], [25.1, 16.0, 5, "92% Cl 3s"], [25.4, 15.0, 1, "84% Cl 3s"], [47.9, 51.0, 1, "100% W 5p", "DFT's"], [49.6, 49.8, 2, "98% W 5p", "DFT's"], [51.0, 49.6, 3, "99% W 5p", "DFT's"], [85.8, 37.2, 2, "99% W 5s", "DFT's"]], "BEB_cross_section_Å²": {"10 eV": 0.246, "12 eV": 0.695, "15 eV": 2.7, "20 eV": 6.66, "30 eV": 11.5, "50 eV": 15.1, "70 eV": 15.6, "100 eV": 14.9, "200 eV": 11.5, "500 eV": 6.6, "1000 eV": 3.96}, "its_peak": {"eV": 68, "Å²": 15.6}, "BEB_rate_coefficient_for_Maxwellian_electrons_m³_per_s": {"kT = 2 eV": 4.8e-16, "kT = 3 eV": 3.7e-15, "kT = 5 eV": 2.4e-14, "kT = 10 eV": 1.2e-13}, "agreement": "Its first level, at 8.59 eV, is 1% below ωB97M-V's vertical ionisation energy without its spin–orbit shift. Its peak is 14% above that on Hartree–Fock's levels, and its rate at kT = 3 eV is 30% above theirs."}, "in_ωB97M-V": {"dipole_moment_D": 0.0, "mean_polarisability_Å³": 12.3}, "atoms_in_ωB97X-D3(BJ)_Å": "W 0.000 0.000 0.000; Cl -2.169 -0.596 0.030; Cl 1.244 -0.185 1.864; Cl 0.924 0.785 -1.894", "run_times": ["ωB97X-D3(BJ) relaxations of a neutral species, with its vibrations, and its single points in four functionals and with spin–orbit coupling, and its ions at that structure, its Hartree–Fock orbitals and its dipole in small fields, in PySCF (4 atoms): 1,191 s on 4 vCPUs (AMD EPYC).", "ωB97X-D3(BJ) single points of a neutral and its cation, with the neutral's Hartree–Fock orbitals and G0W0 levels, in PySCF (4 atoms): 92 s on 4 vCPUs (AMD EPYC)."]}